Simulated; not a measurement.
{"formula": "CeAm2TaO6", "space_group": "P2_1/c", "property": "magnetic ground state among collinear orders", "method": {"name": "r²SCAN+U (U = 1 eV on Ce)", "program": "dft", "known_error": "On oxides and halides of Ce and uranium we have tested it on only two measured magnets, which are too few to give its error."}, "notes": ["The moments are spins alone, and a site's is that within a sphere whose radius is about 0.4 of its atom's shortest bond.", "The values with spin–orbit coupling rest on a further run, with no atom moved and the spins started along c. All the others leave it out. A small change in Ce's spin doesn't show that the coupling matters little.", "One compound that might be among its lowest competing phases, Ce₅Am₁₁O₂₄ (structure by analogy, space group P1, with 40 atoms in its primitive cell), went uncalculated, so the energy above the hull may be too low.", "Nearly all the compounds of Am from which the hull is built are copies of like elements' compounds, so a missing competing phase is likelier than usual.", "A partly filled 5f shell has several states in r²SCAN, and a calculation can end in one that is up to 0.1 eV per atom above the lowest, with another gap and another ranking of the magnetic orders. In our tests against measurement, r²SCAN bound trivalent americium too weakly, by about 0.8 eV for each Am atom, and tetravalent by 0.4. So it can make americium divalent where it really isn't.", "The moments on americium are the spins alone, without the orbital moment. In trivalent americium, the usual kind, the orbital moment cancels the spin, so americium may really have no moment.", "The electrons with a U may settle in several states, and this is the lowest that a search found in this cell. The moment on Ce is the spin alone, without the orbital moment, which opposes the spin and is usually larger.", "r²SCAN puts the filled 5f levels of americium too high and the empty ones too low, so the real gap may be much wider than r²SCAN's, as it was by 1.5 to 2 eV in our tests of three dioxides.", "The ground state's two gaps alone don't show whether spin–orbit coupling has inverted the bands.", "With spin–orbit coupling a gap in r²SCAN+U is usually too narrow, unless the bands are inverted, so it needn't be nearer the real one than the gap without."], "caution": "Some of these results are doubtful; see the notes after them.", "structure": {"cell": {"a": 5.844, "b": 6.027, "c": 10.157, "beta": 124.52}, "sites": [["Ce", "2a", 0, 0, 0], ["Am", "4e", 0.2694, 0.0521, 0.7499], ["Ta", "2d", 0.5, 0, 0.5], ["O", "4e", 0.1617, 0.0399, 0.2757], ["O", "4e", 0.2845, 0.6855, 0.0573], ["O", "4e", 0.3891, 0.227, 0.0659]], "relaxed_in": "r²SCAN+U (U = 1 eV on Ce)", "starting_structure": "a guess, made by putting other elements into another crystal's structure, with its cell estimated from like compounds, by learned potentials and a fit to DFT's volumes"}, "values": {"magnetic_order": "antiferromagnetic", "kind_of_order_is_decided_in_this_method": false, "net_moment_μB_per_formula_unit": 0.0, "site_moments_μB": {"Ce": [0.94, -0.94], "Am": [6.06, -6.06]}, "with_spin_orbit": {"sizes_of_spin_moments_μB": {"Ce": 0.93, "Am": 5.86}}, "without_it_on_the_same_k_points": {"sizes_of_spin_moments_μB": {"Ce": 0.94, "Am": 6.06}}, "list_of_orders": [{"order": "the ground state's order (spins opposed in all of the Am–Am pairs at 4.04 Å, all at 4.24 Å, none at 5.61 Å, none at 5.66 Å and all of the Ce–Ce pairs at 5.91 Å)", "energy_meV_per_magnetic_atom": -3.9}, {"order": "spins opposed in all of the Am–Am pairs at 4.04 Å, all at 4.24 Å, none at 5.61 Å, none at 5.66 Å and none of the Ce–Ce pairs at 5.91 Å", "energy_meV_per_magnetic_atom": -3.8}, {"order": "spins opposed in none of the Am–Am pairs at 4.04 Å, half at 4.24 Å, all at 5.61 Å, none at 5.66 Å and all of the Ce–Ce pairs at 5.91 Å", "energy_meV_per_magnetic_atom": -2.0}, {"order": "parallel spins", "energy_meV_per_magnetic_atom": 0}, {"order": "spins opposed in all of the Am–Am pairs at 4.04 Å, none at 4.24 Å, all at 5.61 Å, all at 5.66 Å and all of the Ce–Ce pairs at 5.91 Å", "energy_meV_per_magnetic_atom": 2.4}, {"order": "Am opposed to Ce", "energy_meV_per_magnetic_atom": 18.4}]}, "ground_state": {"method": "r²SCAN+U", "program": "dft", "energy_above_hull_meV_per_atom": 22}, "notes_on_the_results": {"notes": ["By their coarse meshes of k-points, the list's energies can be several meV off.", "The magnetic order is undecided, since the lowest states are too close to rank with confidence. One of them has a net moment of 1.0 μB per formula unit, and the values are for another. Am spins are opposed in all of the Am–Am pairs at 4.04 Å and in all at 4.24 Å. Ce spins are parallel out to 5.84 Å, and opposed in all of the Ce–Ce pairs at 5.91 Å and in all at 5.95 Å. The pairs of Am spins that O bridges at over 140° are Am–O–Am at 5.61 Å (155°) and 5.66 Å (156°), all parallel.", "This is the lowest state found from 20 collinear starts. The list's distances and energies, per Ce or Am atom, are from rougher runs with fewer k-points, on the structure relaxed from parallel spins. With the full k-points, and relaxed only where that promised a gain, this state lies 3.9 meV per Ce or Am atom below parallel spins. Relaxing this order promised next to no gain, so its structure is the one to which the parallel start relaxed. The list leaves out further states, from −1.8 up."]}}